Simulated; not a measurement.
{"title": "Selective deposition: a molecule's loss from a full layer of AcOH [acetic acid] on bare Cu(111), by heat", "notation": "A star marks what is bound to the surface. Where an atom or a bond is called the face's, it may be the layer's.", "scope": "Only a few sorts of loss were searched, and “the by-product” is whatever leaves the layer. The molecule's going back as it came isn't among them. What a scission leaves on the metal wasn't followed further. No other isomer of what leaves was searched.", "series": [{"series": "Selective deposition: a molecule's loss from a layer of AcOH [acetic acid] on each surface, by heat", "what_changes": "the surface"}, {"series": "Selective deposition: a molecule's loss from a layer of each inhibitor on bare Cu(111), by heat", "what_changes": "the inhibitor"}], "method": {"slab": "The slab was cut from the bulk crystal, with 4 atomic layers. The lowest 2 are held at the bulk's places. Its pattern was then repeated in a wider cell. It carries a layer of C₂H₃O₂ from AcOH, held by O–Cu bonds (AcOH → C₂H₃O₂* + ½ H₂), with 10 in the cell, or 6.7 per nm². Learned potentials proposed that packing, and it's full by our own criterion. For each sort of loss up to three molecules were tried, from the half that the potential finds better held (or the nearest pairs, for a disulfide), and the easiest is given. A weaker one may go sooner, and the last ones later. For this record DFT relaxed all but the 54 held atoms of the slab's 178 (Cu₁₀₈C₂₀H₃₀O₂₀), in a periodic cell of 13.08 by 13.08 Å at 120° (1.48 nm²) that is 27.5 Å high.", "dft": "Plane-wave PAW DFT, with a cutoff of 540 eV (around which the plane waves fade out), a 2×2 mesh of k-points shifted from Γ by 0.5 and 0.5 of a step, Gaussian smearing of 0.2 eV and a dipole correction. Each gas is one molecule in a box, at the same cutoff. Structures were converged on r²SCAN+rVV10's own forces, to 0.03 eV/Å unless a doubt says otherwise, by our optimiser, in which a learned potential only chooses the next point. Each energy is then a single point with a search for lower electronic states, magnetic ones included. The values in optB88-vdW, rev-vdW-DF2 and RPBE are such single points on r²SCAN+rVV10's structures, and not those methods' own minima or saddles. RPBE has no dispersion term, so can put a state that dispersion binds, as it does a large adsorbed molecule, far too high.", "search_for_reactions": "The sorts of reaction were chosen by rule, from the molecule's groups and the face's sites. Each was searched with the potential PET-MAD (PET-MAD-S 1.6, learned from r²SCAN without spin), with D3(BJ) added, from many conformers at a few sites of each kind, by climbing from half-made bonds and by driving them. DFT followed the likeliest paths of the likeliest sorts, going by their tops and by how firmly their products are held. A product is its own path's, and a lower one may lie at another site. A saddle has a negative curvature in DFT, and was followed down on both sides. No barrier was searched for between the layer and a path's own start. A lower path, or another reaction altogether, may exist.", "warnings": "The optimiser's points go through the program's interface for dynamics, which can warn of a trajectory's energy whenever the search jumps to an unrelated structure. A real change of electronic state at a given structure shows against its single point, and is then listed as a doubt.", "states": "All of these are r²SCAN+rVV10's, unless a key names another method. An atom's number is its place in the cell, and a bonded neighbour is any atom within about 1.3 times the sum of the covalent radii, which at a saddle can be a mere contact. Energies count from the surface before the step, with any arriving gas far away. An imaginary wavenumber is from DFT's curvature along a direction that the optimiser's model gave, so its size is a lower limit. Where a molecule has no bound empty level, its LUMO is a state of its box. The dipole is the whole cell's, and is positive where its positive end is on top. Positions are those of the molecule and the atoms that hold it, with the vacuum along +z."}, "known_errors": ["This method's transition states missed our check against measurements: r²SCAN+rVV10 put 18 of 19, mostly of small molecules on silicon and metals, lower against the gas than experiments do, and was off by 0.38 eV on average (76% of their mean size, or 3.7 decades in a rate at 250 °C), and rev-vdW-DF2 by 0.30 eV (59%). A second check judged r²SCAN+rVV10's mean errors by pass marks that we fixed beforehand. Its measurements are mostly of small molecules, and its desorptions mostly of weakly bound ones, near 200 K. The 55 free-energy barriers to desorption from metals were 22% off, mostly too high, which passes, but is no better than guessing one value for all (rev-vdW-DF2 was 30% off, mostly too low, and misses). Without Au and Ag r²SCAN+rVV10's error is 32%, which would miss. The 31 on bare oxides and graphite were 18% off, which passes (rev-vdW-DF2 was 29% off, and misses). The 20 prefactors of desorption were 1.5 decades off, mostly too high, which only just passes, but is no better than guessing one value for all. The 16 free-energy barriers to a first reaction on metals were 26% off, mostly too low, which misses (rev-vdW-DF2 was 26% off, mostly too low, and misses). The 14 free-energy barriers to a layer's decomposition on metals were 51% off, mostly too high, which misses, and is no better than guessing one value for all (rev-vdW-DF2 was 50% off, and misses). The worst was four times too high, in a perfect layer that left its fragments no free site, and 3 more layers gave no value. The 10 chances that a precursor reacts at a collision were 4.2 decades off, too high in 8, which misses, and is no better than guessing one value for all (rev-vdW-DF2 was 4.0 decades off, too high in 8, and misses). About half of those references are our estimates from the dose that saturates a face, whereas the calculation is for its best site. The 12 chances that H₂ or CH₄ reacts at a collision with a metal were 1.6 decades off, too high in 12, which passes (rev-vdW-DF2 was 1.0 decades off, too high in 10, and passes). The 43 full layers' densities were 27% off, which misses. On metals the outcome was right for 42 of 43 molecules that react on heating, and 18 of 27 that leave whole, which misses. Another 5 of its slowest cases hadn't ended. No rate was checked for a precursor of Mo, Ru or Hf, on a native oxide, or for any precursor on a layer.", "Outside the rates, energies are electronic ones, extrapolated to no smearing, with no zero-point, thermal or entropy terms and no spin–orbit coupling. They hold for this slab and coverage, and the slab's size wasn't varied for this case.", "The layer is one small, perfect patch, and its neighbours' rearranging adds noise to every energy. A molecule beside a gap, a step or an earlier loss may go much sooner. One that has made further bonds to the face or to its neighbours, which this layer leaves out, may go much later.", "These are calculated steps on ideal slabs, and no forecast of whether or where a film grows, even where the methods agree. A rule that we built on such steps called 22 of 50 published cases of selective deposition rightly (44%), where always saying “no selectivity” gets 25."], "doubts": ["An acid's layer on a metal may also decompose by C–H scission, which wasn't searched, and so may go far sooner than this.", "Some of these results are doubtful; see the notes after them."], "reactions": [{"sort": "C–C scission", "equation": "C₂H₃O₂* → CH₃* + CO₂", "reacting_bonds": {"where_the_path's_search_began": "with the C brought to a Cu atom bonded to nine Cu, for the third molecule that was tried", "bonds_to_break": ["C110–C109"], "pairs_that_the_search_drew_together": ["C109–Cu101"], "bonds_free_to_break_or_stay": ["O111–Cu105", "O112–Cu102"]}, "outcome": "One saddle was found on the path.", "values": [{"quantity": "energy of the highest saddle, from the surface before it", "eV": {"r²SCAN+rVV10": 2.7, "optB88-vdW": 2.33, "rev-vdW-DF2": 2.46, "RPBE": 2.28}, "agreement": "The slab's 3 methods with dispersion agree on the sign, and span 0.37 eV, or 14% of r²SCAN+rVV10's value. RPBE, without dispersion, has the same sign as r²SCAN+rVV10."}, {"quantity": "energy of the path's last minimum, from the surface before it. It lies near or above the products apart, and no barrier between the two is known", "eV": {"r²SCAN+rVV10": 2.63, "optB88-vdW": 2.23, "rev-vdW-DF2": 2.38, "RPBE": 2.1}, "agreement": "The slab's 3 methods with dispersion agree on the sign, and span 0.40 eV, or 15% of r²SCAN+rVV10's value. RPBE, without dispersion, has the same sign as r²SCAN+rVV10."}, {"quantity": "reaction energy with the by-product in the gas, from the surface before it", "eV": {"r²SCAN+rVV10": 1.13, "optB88-vdW": 1.06, "rev-vdW-DF2": 0.91, "RPBE": 0.02}, "agreement": "The slab's 3 methods with dispersion agree on the sign, and span 0.22 eV, or 19% of r²SCAN+rVV10's value."}], "states": [{"state": "the path's start", "is": "a minimum", "energy_eV": 0.01, "lengths_Å": {"C110–C109": 1.51, "C109–Cu101": 4.49, "O111–Cu105": 1.97, "O112–Cu102": 1.97}, "other_bonds_since_the_reactants": "Cu97–O168 formed"}, {"state": "the saddle", "is": "a saddle", "energy_eV": 2.7, "lengths_Å": {"C110–C109": 2.11, "C109–Cu101": 1.97, "O111–Cu105": 2.03, "O112–Cu102": 2.01}, "imaginary_wavenumber_per_cm": 243, "bonded_neighbours_Å": {"Cu101": "C110 1.90, C109 1.97, O147 2.00, O168 2.01", "Cu102": "O112 2.01, 8 Cu at 2.46 to 2.55", "Cu105": "O111 2.03, 8 Cu at 2.45 to 2.55", "C109": "H114 1.09, H115 1.09, H113 1.10, Cu101 1.97", "C110": "O111 1.24, O112 1.24, Cu101 1.90", "O111": "C110 1.24, Cu105 2.03", "O112": "C110 1.24, Cu102 2.01"}, "bader_charges_e": {"Cu101": 0.8, "Cu102": 0.21, "Cu105": 0.2, "C109": -0.21, "C110": 1.76, "O111": -1.2, "O112": -1.2}, "work_function_eV": 3.15, "dipole_e_Å": 1.46, "other_bonds_since_the_reactants": "Cu101–O147 and Cu101–O168 formed, and Cu69–Cu101, Cu73–Cu101, Cu74–Cu101, Cu96–Cu101, Cu97–Cu101, Cu100–Cu101, Cu101–Cu102, Cu101–Cu104 and 2 more parted"}, {"state": "the path's end", "is": "a minimum", "energy_eV": 2.63, "lengths_Å": {"C110–C109": 2.55, "C109–Cu101": 1.92, "O111–Cu105": 2.05, "O112–Cu102": 2.04}, "bonded_neighbours_Å": {"Cu101": "C110 1.90, C109 1.92, O147 2.02, O168 2.10", "Cu102": "O112 2.04, 8 Cu at 2.45 to 2.56", "Cu105": "O111 2.05, 8 Cu at 2.44 to 2.56", "C109": "H114 1.09, H115 1.09, H113 1.10, Cu101 1.92", "C110": "O111 1.23, O112 1.23, Cu101 1.90", "O111": "C110 1.23, Cu105 2.05", "O112": "C110 1.23, Cu102 2.04"}, "bader_charges_e": {"Cu101": 0.78, "Cu102": 0.2, "Cu105": 0.19, "C109": -0.22, "C110": 1.78, "O111": -1.19, "O112": -1.19}, "work_function_eV": 3.33, "dipole_e_Å": 1.31, "other_bonds_since_the_reactants": "Cu101–C110, Cu101–O147 and Cu101–O168 formed, and Cu69–Cu101, Cu73–Cu101, Cu74–Cu101, Cu96–Cu101, Cu97–Cu101, Cu100–Cu101, Cu101–Cu102, Cu101–Cu104 and 2 more parted"}, {"state": "the surface after the step", "is": "a minimum", "lengths_Å": {"C109–Cu101": 2.19}, "bonded_neighbours_Å": {"Cu101": "C109 2.19, 9 Cu at 2.42 to 2.55", "Cu102": "C109 2.14, 9 Cu at 2.42 to 2.54", "Cu105": "C109 2.22, 9 Cu at 2.42 to 2.54", "C109": "H113 1.10, H115 1.10, H114 1.10, Cu102 2.14, Cu101 2.19, Cu105 2.22"}, "bader_charges_e": {"Cu101": 0.21, "Cu102": 0.18, "Cu105": 0.17, "C109": -0.43}, "work_function_eV": 3.43, "dipole_e_Å": 1.23, "other_bonds_since_the_reactants": "Cu102–C109 and Cu105–C109 formed"}, {"state": "the leaving gas", "is": "a molecule of CO₂", "bonded_neighbours_Å": {"C110": "O112 1.16, O111 1.16", "O111": "C110 1.16", "O112": "C110 1.16"}, "bader_charges_e": {"C110": 2.34, "O111": -1.17, "O112": -1.17}, "homo_lumo_gap_eV": {"r²SCAN+rVV10": 9.0}}], "positions_Å": {"the saddle": "Cu101 0.15 8.84 15.05; Cu102 2.88 10.07 12.08; Cu105 2.84 7.52 12.08; C109 1.54 8.88 16.44; C110 1.92 8.79 14.37; O111 2.23 7.65 14.01; O112 2.21 9.93 13.97; H113 0.70 8.79 17.15; H114 2.05 9.83 16.60; H115 2.22 8.05 16.60; O147 -0.81 7.37 14.08; O168 -0.95 10.28 14.16", "the surface after the step": "Cu101 0.78 8.84 12.09; Cu102 2.88 10.04 12.12; Cu105 2.84 7.57 12.13; C109 2.17 8.89 13.78; H113 1.16 8.91 14.21; H114 2.72 9.76 14.18; H115 2.69 8.01 14.19"}}, {"sort": "C–O scission", "equation": "C₂H₃O₂* → C₂H₃O* + O*", "reacting_bonds": {"where_the_path's_search_began": "with the C brought to a Cu atom bonded to nine Cu and one O, for the second molecule that was tried", "bonds_to_break": ["C159–O160"], "pairs_that_the_search_drew_together": ["C159–Cu84"]}, "outcome": "One saddle was found on the path.", "values": [{"quantity": "energy of the highest saddle, from the surface before it", "eV": {"r²SCAN+rVV10": 2.34, "optB88-vdW": 2.38, "rev-vdW-DF2": 2.34, "RPBE": 2.72}, "agreement": "The slab's 3 methods with dispersion agree on the sign, and span 0.04 eV, or 2% of r²SCAN+rVV10's value. RPBE, without dispersion, has the same sign as r²SCAN+rVV10."}, {"quantity": "reaction energy with all the products on the surface, from the surface before it", "eV": {"r²SCAN+rVV10": 2.23, "optB88-vdW": 2.32, "rev-vdW-DF2": 2.28, "RPBE": 2.71}, "agreement": "The slab's 3 methods with dispersion agree on the sign, and span 0.09 eV, or 4% of r²SCAN+rVV10's value. RPBE, without dispersion, has the same sign as r²SCAN+rVV10."}], "states": [{"state": "the saddle", "is": "a saddle", "energy_eV": 2.34, "lengths_Å": {"C159–O160": 2.02, "C159–Cu84": 2.62}, "imaginary_wavenumber_per_cm": 293, "bonded_neighbours_Å": {"Cu84": "O161 2.03, 9 Cu at 2.45 to 2.59", "C159": "O161 1.22, C158 1.50, Cu85 2.00", "O160": "Cu87 1.88, Cu85 1.95, Cu88 1.95"}, "bader_charges_e": {"Cu84": 0.22, "C159": 0.9, "O160": -0.98}, "work_function_eV": 3.45, "dipole_e_Å": 1.22, "other_bonds_since_the_reactants": "Cu85–C159, Cu85–O160 and Cu88–O160 formed"}, {"state": "the path's end", "is": "a minimum", "energy_eV": 2.23, "lengths_Å": {"C159–O160": 2.51, "C159–Cu84": 2.57}, "bonded_neighbours_Å": {"Cu84": "O161 2.02, 9 Cu at 2.44 to 2.59", "C159": "O161 1.23, C158 1.50, Cu85 1.98", "O160": "Cu87 1.85, Cu88 1.87, Cu85 1.93"}, "bader_charges_e": {"Cu84": 0.23, "C159": 0.76, "O160": -1.02}, "work_function_eV": 3.51, "dipole_e_Å": 1.17, "other_bonds_since_the_reactants": "Cu85–C159, Cu85–O160 and Cu88–O160 formed"}]}], "rates": {"about": "Rates are by transition-state theory, from each named method's energies on r²SCAN+rVV10's structures, with a value for each temperature. The spread is the range of the methods' logarithms. rev-vdW-DF2 and optB88-vdW are close kin, so their agreement shows little. Gases are ideal, with their translation, rigid rotation, symmetry number and spin. Calculated vibrations are r²SCAN+rVV10's harmonic ones, of the whole molecule and of the surface's light atoms that it engages. A small imaginary one counts as real, and any under 50 cm⁻¹ is raised to that. Estimated vibrations come from a rule of ours, which turns a gas's rigid motions into soft vibrations and is fitted to calculated ones, so their prefactors are only typical ones. On 919 calculated states, most of them outside that fit, it misses the free energy's thermal part by 12% on average (about 13-fold in a rate at 280 °C), and by far more with bulky ligands, so it's shifted to match a like calculated state where there is one. Every site is taken to cover 0.2 nm², to match the calculated one, to ignore its neighbours and to trap each molecule that strikes it while it's empty. Desorption follows from that by detailed balance. “At once” marks a constant over kT/h, about 10¹³ s⁻¹, where this theory fails and no spread is given. A reaction's rate is how fast an unreacted site is converted for good, if that were its only reaction. A product can fall back until its by-product leaves, or until a further step uses it up, which is assumed to take a second. Only the time that a site spends unreacted is counted, so a rate can exceed that step's. A layer's group that leaves as a molecule counts as lost only once it's in the gas. Tunnelling, other conformers and a weakly bound molecule's free gliding are left out, so the spread isn't the whole error. These are single steps on an ideal face, and not rates of growth.", "celsius": [150, 250, 350, 450], "reactions": [{"equation": "C₂H₃O₂* → CH₃* + CO₂", "vibrations": "estimated", "over_its_transition_state": {"log10_prefactor_per_second_at_250_C": 13.2, "arrhenius_activation_energy_eV_at_250_C": {"r²SCAN+rVV10": 2.65, "rev-vdW-DF2": 2.41, "optB88-vdW": 2.28}, "log10_rate_constant_per_second": {"r²SCAN+rVV10": [-18.3, -12.3, -8.2, -5.2], "rev-vdW-DF2": [-15.5, -10.0, -6.3, -3.6], "optB88-vdW": [-14.0, -8.8, -5.2, -2.7], "spread": [4.3, 3.5, 3.0, 2.5]}}, "log10_reverse_rate_constant_per_second": {"r²SCAN+rVV10": [12.1, 12.3, 12.5, 12.7], "rev-vdW-DF2": [12.0, 12.2, 12.4, 12.6], "optB88-vdW": [11.7, 12.0, 12.3, 12.5], "spread": [0.4, 0.3, 0.2, 0.2]}, "log10_rate_per_site_per_second_if_it_were_the_only_reaction": {"r²SCAN+rVV10": [-18.3, -12.3, -8.2, -5.2], "rev-vdW-DF2": [-15.5, -10.0, -6.3, -3.6], "optB88-vdW": [-14.0, -8.8, -5.2, -2.7], "spread": [4.3, 3.5, 3.0, 2.5]}}, {"equation": "C₂H₃O₂* → C₂H₃O* + O*", "note": "By r²SCAN+rVV10 at 150 °C its product mostly falls back, so its rate rests on the assumed further step, and would be higher if that is quicker, as when its parts move apart on the metal or one of them desorbs.", "vibrations": "calculated and estimated", "over_its_transition_state": {"log10_prefactor_per_second_at_250_C": 13.2, "log10_rate_constant_per_second": {"r²SCAN+rVV10": [-14.0, -8.8, -5.3, -2.7], "rev-vdW-DF2": [-14.0, -8.8, -5.3, -2.7], "optB88-vdW": [-14.5, -9.2, -5.6, -3.0], "spread": [0.5, 0.4, 0.3, 0.3]}}, "log10_rate_per_site_per_second_if_it_were_the_only_reaction": {"r²SCAN+rVV10": [-25.6, -20.8, -17.5, -15.1], "rev-vdW-DF2": [-26.3, -21.3, -17.9, -15.5], "optB88-vdW": [-26.7, -21.6, -18.2, -15.7], "spread": [1.1, 0.8, 0.7, 0.6]}}]}, "notes_on_the_results": {"doubts": ["In C₂H₃O₂* → C₂H₃O* + O* nothing was followed to the gas. Its products lie where the path ended, which may be far above their lowest places. So the molecule may decompose nearly as fast as it crosses that top.", "At the top of C₂H₃O₂* → CH₃* + CO₂ one of the face's Cu atoms is pulled 3.0 Å out of it. The top's energy includes that, so it isn't the reaction's on a flat face."]}, "run_times": ["r²SCAN+rVV10 relaxation, with the learned potential PET-MAD choosing the steps, 2 runs (175 to 178 atoms): 198 to 1,362 s each on 16 vCPUs (AMD EPYC).", "r²SCAN+rVV10 single point, with a search for lower electronic states, 8 runs (175 to 178 atoms): 1,118 to 1,948 s each on 16 vCPUs (AMD EPYC).", "search for the step's paths with the learned potential PET-MAD and D3(BJ), 2 runs (178 atoms): 2,585 to 4,329 s each on 32 vCPUs (AMD EPYC, Intel Xeon).", "r²SCAN+rVV10 search for saddles and their ends in the DFT code, with the learned potential PET-MAD choosing the steps, 2 runs (178 atoms): 1,258 to 4,290 s each on 16 vCPUs (AMD EPYC).", "rev-vdW-DF2 single point, with a search for lower electronic states (178 atoms): 975 s on 16 vCPUs (AMD EPYC).", "optB88-vdW single point, with a search for lower electronic states (178 atoms): 799 s on 16 vCPUs (AMD EPYC).", "RPBE single point, with a search for lower electronic states (178 atoms): 1,071 s on 16 vCPUs (AMD EPYC).", "rev-vdW-DF2 single points on 2 structures in the DFT code, with a search for lower electronic states (178 atoms): 1,147 s on 16 vCPUs (AMD EPYC).", "optB88-vdW single points on 2 structures in the DFT code, with a search for lower electronic states (178 atoms): 1,348 s on 16 vCPUs (AMD EPYC).", "RPBE single points on 2 structures in the DFT code, with a search for lower electronic states (178 atoms): 1,213 s on 16 vCPUs (AMD EPYC).", "r²SCAN+rVV10 relaxation of a molecule in the DFT code, with the learned potential PET-MAD choosing the steps (3 atoms): 28 s on 8 vCPUs (AMD EPYC).", "r²SCAN+rVV10 single point of a molecule in the DFT code, with a search for lower electronic states (3 atoms): 31 s on 8 vCPUs (Intel Xeon).", "rev-vdW-DF2 single point of a molecule in the DFT code, with a search for lower electronic states (3 atoms): 26 s on 8 vCPUs (Intel Xeon).", "optB88-vdW single point of a molecule in the DFT code, with a search for lower electronic states (3 atoms): 23 s on 8 vCPUs (Intel Xeon).", "RPBE single point of a molecule in the DFT code, with a search for lower electronic states (3 atoms): 12 s on 8 vCPUs (Intel Xeon).", "rev-vdW-DF2 single points on 3 structures in the DFT code, with a search for lower electronic states (178 atoms): 2,838 s on 16 vCPUs (AMD EPYC).", "optB88-vdW single points on 3 structures in the DFT code, with a search for lower electronic states (178 atoms): 2,937 s on 16 vCPUs (AMD EPYC).", "RPBE single points on 3 structures in the DFT code, with a search for lower electronic states (178 atoms): 2,667 s on 16 vCPUs (AMD EPYC).", "r²SCAN+rVV10 force constants by finite differences in the DFT code, 2 runs (178 atoms): 1,339 to 1,981 s each on 16 vCPUs (AMD EPYC, Intel Xeon)."]}